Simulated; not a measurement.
{"formula": "TiS2", "space_group": "P-3m1", "property": "point defect", "of": {"defect": "Ga on Ti's site"}, "method": {"name": "r²SCAN+rVV10 supercell at one k-point, searched from several starting structures in PBEsol, corrected for its size, and set against HSE06's band edges", "program": "VASP 6.6.1, with our DFT code for the band edges and the permittivity, and pydefect 0.10.1 for the correction", "known_error": "Twenty-four acceptors' levels were 0.26 eV from measured ones on average, and mostly too deep; formation energies were 0.5 eV off for Schottky and Frenkel pairs, nearly all in halides, and a like calculation of neutral oxygen vacancies was 0.8 eV off."}, "notes": ["Charges from +1 to −1 were calculated, in a supercell of 54 atoms whose images lie 10.2 Å apart. There, at one mean-value k-point, away from Γ, VASP relaxed eight defect structures with PBEsol, and then, with r²SCAN+rVV10, the best at each charge that the defect held. A relaxation stops, often at its first step in the second functional, once it is predicted to gain under 4 meV more in the first or 8 meV in the second, and that gain is counted. One that runs out of steps may have up to 50 meV left. The size correction (after Kumagai and Oba) uses a static permittivity of 9 to 163 by axis.", "Only the nearest neighbours are listed, so longer bonds may be left out."], "caution": "Some of these results are doubtful; see the notes after them.", "structure": {"cell": {"a": 3.411, "c": 5.74}, "sites": [["Ti", "1a", 0, 0, 0], ["S", "2d", "1/3", "2/3", 0.2448]], "relaxed_in": "r²SCAN+rVV10", "starting_structure": "a measured one from the Crystallography Open Database"}, "values": {"host_band_gap_eV": 0.62, "stable_charges": [0, -1], "further_charges_may_be_stable": true, "transition_levels": [{"charges": "0/-1", "above_valence_band_eV": null, "below_conduction_band_eV": null}], "formation_energy_with_fermi_level_at_valence_band_top_eV": {"+1": 1.72, "0": null, "-1": 1.41}, "formation_energy_with_fermi_level_in_mid_gap_eV": 1.1, "growth_for_these_energies": {"favours_the_defect": "most", "chemical_potentials_from_elements_at_0_K_eV": {"Ga": -1.89, "Ti": -4.35}, "in_equilibrium_with": ["solid TiS₃ from the Materials Project", "solid Ga₂S₃ from the Materials Project"]}}, "ground_state": {"method": "r²SCAN+rVV10", "program": "our DFT code", "energy_above_hull_meV_per_atom": 0, "magnetic_order": "none"}, "notes_on_the_results": {"notes": ["Aligned by the mean electrostatic potential, HSE06's valence-band top lies 0.19 eV below r²SCAN+rVV10's, and its conduction-band bottom 0.31 eV above r²SCAN+rVV10's, whose gap is 0.12 eV with the supercell's settings. Unless it is said below, a deep level stays put while those edges move, so its depth changes by that edge's shift.", "The level (0/−1) isn't settled: at a charge of 0, not every starting structure settled in the search for a distortion that traps its hole. It isn't known whether the defect can turn positive.", "At a charge of −1, it has 6 S at 2.42 to 2.46 Å, where Ti had 6 S at 2.42 Å.", "At a charge of +1 it or the atoms near it can rearrange, but the best such structure that was found misses being stable by 0.31 eV where it comes nearest: it has 4 S at 2.23 to 2.31 Å, where Ti had 6 S at 2.42 Å (of which 2 S are now 3.09 to 3.38 Å away), and lies 0.9 Å off the site, and one S atom has moved 1.2 Å towards the defect's site.", "These further numbers aren't settled. By r²SCAN+rVV10's own states, at +1, 0 and −1, (0/−1) lies 0.71 eV inside the valence band.", "These numbers aren't settled, and are only for information. With the Fermi level at the valence-band top, the formation energy came out at 1.41 eV or less at a charge of 0. A bound isn't a run's energy, but that of the next charge with a weakly bound carrier added.", "The remaining notes are on the crystal's structure and ground state.", "In r²SCAN+rVV10, a gap as narrow as this crystal's is often half the real one, or less."]}, "run_times": {"this_property": ["Our DFT code, r²SCAN single point, 2 runs (3 atoms): 4 s (196 k-points) and 5 s (847 k-points) on 4 vCPUs (AMD EPYC).", "Our DFT code, r²SCAN single point with band energies, 4 runs (3 atoms): from 4 s (450 k-points, bands at 6 k-points) to 6 s (450 k-points, bands at 232 k-points) on 4 vCPUs (AMD EPYC), summing to 20 s.", "Our DFT code, HSE06 single point with band energies (3 atoms, 288 k-points, bands at 3 k-points): 19 s on 16 vCPUs (AMD EPYC).", "Our DFT code, HSE06 single point (3 atoms, 288 k-points): 8 s on 16 vCPUs (AMD EPYC).", "Our DFT code, r²SCAN DFPT Γ-point phonons, permittivity and Born charges with their ground state (3 atoms, 847 k-points, 1,372-point k-mesh for the density and further k-points of its own for the field's response): 27 s on 16 vCPUs (AMD EPYC).", "pydefect, finite-size charge corrections, 7 runs: 3 to 4 s each on 4 vCPUs (AMD EPYC), summing to 24 s.", "Its runs, timed or not, include those on the perfect crystal, and any on an element, but not those behind its hull of competing phases."]}}